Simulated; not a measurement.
{"formula": "AlH5", "space_group": "P2/m", "property": "band gap", "method": {"name": "HSE06, without phonons or spin–orbit coupling, but for the values that name the coupling", "program": "dft", "known_error": "In our tests on 150 semiconductors to which it gave 1 to 4 eV, HSE06 missed the measured gap by 0.3 eV on average, and was up to about 1 eV too narrow in ionic ones."}, "notes": ["Coordinates of k are in the reciprocal axes of the conventional cell."], "structure": {"cell": {"a": 2.612, "b": 3.386, "c": 6.322, "beta": 91.63}, "sites": [["Al", "1a", 0, 0, 0], ["H", "1b", 0, 0.5, 0], ["H", "2m", 0.4875, 0, 0.8176], ["H", "2n", 0.1075, 0.5, 0.5399]], "relaxed_in": "r²SCAN+rVV10", "starting_structure": "a calculated one from the Alexandria database"}, "values": {"band_gap_eV": 3.29, "gap_type": "indirect", "valence_top_at": "Γ", "conduction_bottom_at": "zone-boundary point k = (0.5, 0.5, 0)", "least_direct_gap_eV": 3.35, "least_direct_gap_at": "zone-boundary point k = (0.5, 0.5, 0)", "band_gap_with_spin_orbit_eV": 3.29}, "ground_state": {"method": "r²SCAN+rVV10", "program": "dft", "energy_above_hull_meV_per_atom": 35, "band_gap_eV": 2.78, "magnetic_order": "none"}, "notes_on_the_results": {"notes": ["Spin–orbit coupling doesn't change the gap in r²SCAN on this structure, and so is taken not to change HSE06's."]}, "run_times": {"this_property": ["HSE06 single point with band energies (6 atoms, 216 k-points, bands at 3 k-points): 6 s on 16 vCPUs (Intel Xeon).", "r²SCAN single point, 2 runs (6 atoms): 3 s (160 k-points) and 10 s (648 k-points) on 4 vCPUs.", "r²SCAN single point with band energies, 2 runs (6 atoms, 160 k-points): 3 s (bands at 292 k-points) and 5 s (bands at 20 k-points) on 4 vCPUs.", "r²SCAN+SOC single point with band energies (6 atoms, 160 k-points, with a search for the band edges over many further k-points): 6 s on 16 vCPUs (Intel Xeon).", "Together these used 4.6 vCPU-minutes.", "Of these, the runs added for a study of the band edges with spin–orbit coupling (methods run: r²SCAN, r²SCAN+SOC) used 3.0 vCPU-minutes.", "A calculation may also rest on runs that weren't added for it."]}}